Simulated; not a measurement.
{"formula": "LaFe4P12", "space_group": "Im-3", "property": "orbital make-up of the electronic states", "method": {"name": "r²SCAN, with Löwdin's projections of the states", "program": "our DFT code", "known_error": "In our tests on 61 crystals, our DFT code and VASP agreed within 0.05 eV on a centre and 1 point on a share nine times in ten, but another choice of orbitals often changes a share by 10 to 60% of itself, and typically moves a centre by 0.1 eV, or by 0.3 for an early metal's d and 0.7 for a metal's p."}, "notes": ["Our DFT code projects the states on free atoms' orbitals, made orthogonal by Löwdin's method, and our own script averages over energy, so counts and shares are approximate.", "A shell's centre is the mean energy of the middle 80% of its filled states, over all its element's atoms, and its marks are the means around their 10% and 90% points. Its count includes its share of the bonds, so a formally empty shell has one too.", "Energies are from the Fermi level, and states are counted down to −12 eV, or −17 for La 5d and P 3p. A shell may have gaps between its marks, so its centre is a mean and needn't be a level. Weight in a distant band can pull a mark far out, and the centre too.", "Densities of states are of both spins, and are converged to about 5%, except beside narrow peaks and in dips. Those at the Fermi level are averaged over about 0.1 eV, so beside a steep edge they take in its tail.", "The rest of the states lies in shells that aren't named, such as most elements' outer s, or in no orbital, as between the atoms. Most metals' empty p shells aren't projected on, so their neighbours' counts and shares take in part of that weight.", "The d shell of La is wide enough to take in part of the neighbours' states, so its weight in the filled states and at the Fermi level can be too high.", "The f shell of La is empty in the free atom, so its count is mixed in from other states, and its weight in the filled states and at the Fermi level depends much on the projection."], "structure": {"cell": {"a": 7.804}, "sites": [["La", "2a", 0, 0, 0], ["Fe", "8c", 0.25, 0.25, 0.25], ["P", "24g", 0, 0.1515, 0.3537]], "relaxed_in": "r²SCAN", "starting_structure": "a measured one from the Crystallography Open Database"}, "values": {"filled_shells": {"La 5d": {"electrons_per_atom": 2.3, "centre_eV": -4.47, "lower_mark_eV": null, "upper_mark_eV": -0.8}, "La 4f": {"electrons_per_atom": 0.3, "centre_eV": -1.8, "lower_mark_eV": -6.1, "upper_mark_eV": -0.1}, "Fe 3d": {"electrons_per_atom": 7.1, "centre_eV": -1.29, "lower_mark_eV": -4.0, "upper_mark_eV": -0.3}, "P 3p": {"electrons_per_atom": 3.4, "centre_eV": -3.85, "lower_mark_eV": -9.3, "upper_mark_eV": -1.0}}, "states_at_the_fermi_level_per_eV_per_atom": 0.41, "mean_states_per_eV_per_atom_in_ranges_from_the_fermi_level": {"−1.5 to 0 eV": 1.07, "−0.3 to 0 eV": 1.02, "0 to 0.3 eV": 0.17, "0 to 1.5 eV": 0.049}, "shares_at_the_fermi_level_percent": {"Fe 3d": 47, "P 3p": 41, "La 4f": 3, "La 5d": 1, "the rest": 8}, "states_at_the_fermi_level_per_eV_per_atom_of_its_element": {"La 5d": 0.072, "La 4f": 0.22, "Fe 3d": 0.82, "P 3p": 0.24}}, "ground_state": {"method": "r²SCAN", "program": "our DFT code", "energy_above_hull_meV_per_atom": 0, "magnetic_order": "none"}, "notes_on_the_results": {"notes": ["Part of La 5d lies far down, among the s bands, which pull its lower mark down to −11.2 eV, so that isn't given as a value.", "Within 1.5 eV of the Fermi level the density of states, per eV and atom and averaged over about 0.1 eV, is highest (1.57) at −0.30 eV. It stays above half of that from −1.03 to −0.12 eV. Unaveraged, it is under 0.002, as in a gap or a very light band, from about +0.94 to +1.39 eV.", "The remaining notes are on the crystal's structure and ground state.", "The ground state's Fermi level lies about 1.0 eV below a gap of about 0.4 eV, with 1 hole between them for every 17 atoms."]}, "run_times": {"this_property": ["Our DFT code, r²SCAN single point with density of states (17 atoms, 7×7×7 k-mesh, 12×12×12 k-mesh for the density of states): 10 s on 16 vCPUs (AMD EPYC)."]}}